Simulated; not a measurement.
{"formula": "Ba3Bi2ThO9", "space_group": "P-3m1", "property": "band gap", "method": {"name": "HSE06, without phonons or spin–orbit coupling, but for the values that name the coupling", "program": "dft", "known_error": "In our tests HSE06 closed several narrow gaps, of up to 0.3 eV, and an optical one of 0.75 eV. A zero can also be false where the real crystal has a lower symmetry."}, "notes": ["The calculation keeps the crystal's symmetry, so it could miss a gap that needs orbitals or charges to order, or atoms to pair."], "caution": "The crystal's structure or ground state is in some doubt; see the notes after the results.", "values": {"band_gap_eV": 0.0, "band_gap_with_spin_orbit_eV": 0.0}, "structure": {"cell": {"a": 6.268, "c": 7.704}, "sites": [["Ba", "1a", 0, 0, 0], ["Ba", "2d", "1/3", "2/3", 0.3135], ["Bi", "2d", "1/3", "2/3", 0.8345], ["Th", "1b", 0, 0, 0.5], ["O", "3e", 0.5, 0, 0], ["O", "6i", 0.1696, 0.8304, 0.671]], "relaxed_in": "r²SCAN", "starting_structure": "a calculated one from the Alexandria database"}, "ground_state": {"method": "r²SCAN", "program": "dft", "energy_above_hull_meV_per_atom": 55, "band_gap_eV": 0.0, "band_gap_with_spin_orbit_eV": 0.0, "magnetic_order": "none"}, "notes_on_the_results": {"notes": ["The valence and conduction bands overlap, by at least 0.36 eV.", "When HSE06 is made self-consistent with spin–orbit coupling, any gap is still under 0.05 eV.", "The remaining notes are on the crystal's structure and ground state.", "The ground state's bands, in r²SCAN, touch or overlap only slightly, and that functional can close a real gap."]}, "run_times": {"this_property": ["HSE06 single point with band energies (15 atoms, 72 k-points, bands at 1 k-point): 37 s on 16 vCPUs (Intel Xeon).", "HSE06+SOC single point (15 atoms, 72 k-points): 2.0 min on 16 vCPUs (AMD EPYC).", "Together these used 43 vCPU-minutes."]}}